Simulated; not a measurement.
{"formula": "W3Te2Se2S2", "space_group": "P3m1", "property": "refractive index and optical absorption", "method": {"name": "r²SCAN+rVV10 by independent particles, moved to HSE06's gap, without excitons, local fields, phonons or spin–orbit coupling", "program": "dft"}, "caution": "Some of these results are doubtful; see the notes after them.", "structure": {"cell": {"a": 3.323, "c": 20.616}, "sites": [["W", "1a", 0, 0, 0], ["W", "1a", 0, 0, 0.3669], ["W", "1b", "1/3", "2/3", 0.6743], ["Te", "1b", "1/3", "2/3", 0.0916], ["Te", "1b", "1/3", "2/3", 0.9083], ["Se", "1b", "1/3", "2/3", 0.2865], ["Se", "1b", "1/3", "2/3", 0.4472], ["S", "1a", 0, 0, 0.6009], ["S", "1a", 0, 0, 0.7478]], "relaxed_in": "r²SCAN+rVV10", "starting_structure": "a calculated one from the Alexandria database"}, "values": {"refractive_index_at_589_nm": null, "onset_of_direct_absorption_at_1_per_μm_eV": null}, "ground_state": {"method": "r²SCAN+rVV10", "program": "dft", "energy_above_hull_meV_per_atom": 81, "magnetic_order": "none"}, "notes_on_the_results": {"notes": ["The unshifted direct gap is under 0.15 eV. The dipoles grow as one over that gap, and a shift doesn't shrink them, so the absorption near the edge can be far too high. So none of the figures in these notes is given as a value.", "Optical spectrum by independent particles, in the DFT code with r²SCAN+rVV10, without excitons, local fields, phonons or spin–orbit coupling. Every transition is moved up by 0.14 eV, which makes the least direct gap 0.29 eV, as in HSE06. The band gap in HSE06 is 0.18 eV, and without phonons nothing is absorbed between the two.", "The transition across r²SCAN+rVV10's least direct gap, at H, is forbidden or nearly so: its Kane energy 2|p|²/m is under 0.01 eV. The first one at that point whose mean Kane energy is 1 eV or more lies 1.33 eV higher.", "Averaged over polarisations, absorption reaches 1 per μm (10⁴ cm⁻¹) at 1.30 eV, which is 1.11 eV above the band gap of 0.18 eV, and 10 per μm at 1.66 eV. At 589 nm (2.10 eV) it is 19 per μm. Direct absorption that is under 1 per μm, but can still matter in a thick piece, begins at the least direct gap of 0.29 eV.", "Some polarisation reaches 1 per μm at 1.29 eV, and at 1.78 eV all of them do, a spread of 0.49 eV. By axis, it is first reached at 1.29 eV across c and 1.78 eV along c.", "Up to 7 eV, the mean ε₂, smoothed by 0.1 eV, has peaks of 14 at 3.2 eV and 14 at 4.7 eV.", "With the ions held, the mean permittivity is 13.27 in the static limit, for a long-wave index of 3.64 and a birefringence of 0.857. At 589 nm the mean refractive index is 4.24 (4.60 across c and 3.46 along c), with a birefringence of 1.137. That photon's energy lies above the direct gap, so the index there is the real part of a complex one, and can change fast with the wavelength. The mean index doesn't rise from 656 nm to 486, where it is 4.10 and 3.91, so it has no Abbe number.", "Sunlight (AM1.5G) offers 69.0 mA/cm² above the band gap of 0.18 eV, of which a film 500 nm thick on a mirror, with no reflection at its front, absorbs 37.1 by direct transitions. With only the radiative loss of a perfect absorber with that gap, the film's efficiency would be 0.4%.", "Local fields would lower the index and the absorption most for light polarised perpendicular to its layers. If p, d or f levels of W and Te form a band edge, spin–orbit coupling mixes them, which can brighten a weak or forbidden transition, though not one that parity forbids, and can shrink the spread between polarisations.", "The remaining notes are on the crystal's structure and ground state.", "In r²SCAN+rVV10, a gap as narrow as this crystal's is often half the real one, or less.", "Spin–orbit coupling takes the ground state's density of states at the Fermi level from 0.00 to 0.04 per eV per atom."], "on_the_method": {"known_error": "Our tests don't cover a spectrum that fails its checks."}}, "run_times": {"this_property": ["HSE06 single point with band energies, 2 runs (9 atoms, 144 k-points, bands at 3 k-points): 63 to 76 s each on 16 vCPUs (AMD EPYC).", "HSE06 single point (9 atoms, 144 k-points): 37 s on 16 vCPUs (AMD EPYC).", "r²SCAN+rVV10 single point with independent-particle optics (9 atoms, 441 k-points, 112 bands, k·p interpolation between the k-points): 62 s on 4 vCPUs (AMD EPYC).", "r²SCAN+rVV10 single point with independent-particle optics (9 atoms, 441 k-points, 1 k-point for the optics, 27 empty bands): 54 s on 4 vCPUs (AMD EPYC).", "Together these used 55 vCPU-minutes."]}}